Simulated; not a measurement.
{"formula": "ScCoZn2", "space_group": "Cmcm", "property": "magnetocrystalline anisotropy and orbital moments", "method": {"name": "r²SCAN with spin–orbit coupling, in the projected form, by second variation, summed by tetrahedra", "program": "dft", "known_error": "On 20 ferromagnetic metals in our tests, given their measured structures and orders, it had the measured easy direction for 16 and the anisotropy constant within a factor of two for 10, but another order can reverse its sign. r²SCAN has no unique form for spins that can tilt. On 60 random magnets with small cells, in the DFT code but with smearing, older PAW data and coarser k-meshes, the spin–orbit part in its multicollinear form, which we trust less, differed from the projected form's by a median of 21%, and had the other sign for 6. In the projected form, second variation came within 10% of self-consistent runs for 56 of the 58 of those that had both."}, "notes": ["The anisotropy is for 0 K, and includes the dipolar energy. We haven't tested the orbital moments against measurements.", "The remaining notes are on the crystal's structure and ground state.", "r²SCAN puts the magnetic metals Cr, Fe and Co too low in energy beside many of their compounds, so one that has been made can seem unstable, most of all where that element is among its competing phases.", "r²SCAN can give a metal moments that are too large, or that the real one lacks, and can choose the wrong order."], "caution": "Some of these results are doubtful; see the notes after them.", "structure": {"cell": {"a": 3.517, "b": 9.056, "c": 7.66}, "sites": [["Sc", "4c", 0, 0.0629, 0.25], ["Co", "4c", 0, 0.7787, 0.25], ["Zn", "8f", 0, 0.3544, 0.0426]], "relaxed_in": "r²SCAN", "starting_structure": "a calculated one from the Alexandria database"}, "values": {"anisotropy_constant_MJ_per_m3": 0.015, "anisotropy_energy_meV_per_magnetic_atom": 0.0057, "easy_axis": "a", "hard_axis": "c", "direction_is_clear_of_the_k_point_error": false, "orbital_moments_μB": {"spins along a": {"Sc": 0.002, "Co": 0.055}, "spins along b": {"Sc": -0.002, "Co": 0.064}}}, "ground_state": {"method": "r²SCAN", "program": "dft", "energy_above_hull_meV_per_atom": 98, "magnetic_order": "antiferromagnetic"}, "notes_on_the_results": {"notes": ["In the calculated order, spins are parallel out to 3.52 Å, and opposed in all of the Co–Co pairs at 4.25 Å and in all at 4.86 Å. The real crystal's pattern can be another.", "Spin–orbit coupling is added to the collinear state by second variation. In r²SCAN the spin moments within atomic spheres are Co ±1.23 μB.", "The easiest direction comes out as a. Spins along b cost 0.0057 meV per magnetic atom more, and along c, the hardest, 0.0150. The barrier between the first two is K = 0.0151 MJ/m³, to within about 0.0146 from the k-points and how they are summed. K is too near its error, so which direction is easier isn't settled.", "In meV per magnetic atom, the energy along b less that along a is made of +0.0044 from spin–orbit coupling in second variation with smearing, −0.0026 from removing the smearing and +0.0040 from the dipolar fields between the atoms (without a sample's shape). Half the change in each element's spin–orbit energy is Sc +0.0029, Co +0.0314, Zn −0.0293. That splits what two elements cause together equally between them, and would add up to the first part if second order were exact. The shares leave out what removing the smearing adds, so they are at best a rough guide to which element causes the anisotropy.", "Orbital moments are means over a site's atoms, projected on orthogonalised (Löwdin) atomic orbitals, in second variation, and positive where parallel to the atom's spin.", "The elements' parts nearly cancel, so second variation may be far off a self-consistent result.", "The dipolar part is summed over the spin density of the run without spin–orbit coupling. It leaves out each atom's field on itself, taking an atom to be all the points that lie nearest to it. With touching spheres as the atoms, it would be +0.0042 meV per magnetic atom, in place of +0.0040.", "In its projected form, r²SCAN sees the spin density only along the direction that is being tested, so a tilt of the spins away from that direction has no exchange field.", "The finest k-mesh has 1,152 points. The directions' energies are summed on it by tetrahedra, which have no smearing but converge more slowly with the k-mesh. The density, the spin and orbital moments and the elements' shares have a Gaussian smearing of 0.1 eV. The PAW data and the cutoff, of 561 eV, are the defaults of the DFT code."]}, "run_times": {"this_property": ["r²SCAN single point (16 atoms, 144 k-points, spin-polarised): 21 s on 8 vCPUs (Intel Xeon).", "NumPy and SciPy, dipolar sum over the spin density: 6 s on 8 vCPUs (Intel Xeon).", "r²SCAN single point with force-theorem magnetic anisotropy, continued from the converged state (16 atoms, 144 k-points, 1,152-point k-mesh for the non-self-consistent bands, spin-polarised): 5.0 min on 8 vCPUs (Intel Xeon).", "Together these used 44 vCPU-minutes."]}}